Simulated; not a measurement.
{"formula": "Sr2PtAuGa4", "space_group": "Amm2", "property": "relaxed structure and formation energy", "method": {"name": "r²SCAN", "program": "dft", "known_error": "On alloys and other crystals with few anions or none in our tests, it missed measured formation enthalpies by 0.05 eV per atom and volumes by 1.5% on average. Its competing phases and elements may have used any of our builds. Put on one zero, their energies agreed within 0.13 meV per atom in nine of ten, but about one magnetic run in fifty ended in another state."}, "notes": ["A learned potential took the relaxation's first steps, and DFT finished it. No distortion of lower symmetry was looked for, except any that an order of spins or orbitals brings, so the crystal may be unstable against one.", "The values with spin–orbit coupling rest on a further run, with no atom moved. All the others leave it out.", "The hull is built from a list of measured and predicted phases of these elements, in the same method. Most of those were relaxed by a learned potential and then loosely by DFT, which in a few left the potential's cell as it was.", "In our tests the cohesive energies of 22 transition metals missed by 0.4 eV per atom on average, and a compound carries its elements' errors in proportion.", "The states at the Fermi level are averaged over about 0.1 eV.", "A label such as Sr1 counts that element's sites, in the structure's order.", "The formation energy is relative to fcc Sr (ferromagnetic in r²SCAN, unlike the real metal; the moments lower that metal by about 8 meV per Sr atom), fcc Pt, fcc Au and α-Ga.", "Our list of phases has no other structure of this formula, so none was compared."], "values": {"formation_energy_eV_per_atom": -0.691, "energy_above_hull_meV_per_atom": 57, "cohesive_energy_eV_per_atom": 3.7, "band_gap_eV": 0.0, "states_at_fermi_level_per_eV_per_atom": 0.39, "unenhanced_sommerfeld_coefficient_mJ_per_K2_per_mol_of_atoms": 0.93, "density_g_per_cm3": 7.97, "volume_Å3_per_atom": 22.03, "magnetic_order": "none", "formation_energy_with_spin_orbit_eV_per_atom": -0.695, "band_gap_with_spin_orbit_eV": 0.0, "states_at_fermi_level_with_spin_orbit_per_eV_per_atom": 0.39, "dimensions_of_bonding": 3, "is_polar": true, "nearest_neighbours_Å": {"Pt–Ga": 2.59, "Au–Ga": 2.65, "Sr–Pt": 3.14, "Sr–Au": 3.17}, "neighbours": {"Sr1": "3 Pt (1 at 3.14 and 2 at 3.33 Å), 10 Ga (4 at 3.28, 2 at 3.47 and 4 at 3.55 Å) and 2 Sr at 3.86 Å", "Sr2": "3 Au (1 at 3.17 and 2 at 3.31 Å), 10 Ga (4 at 3.33, 2 at 3.50 and 4 at 3.59 Å) and 2 Sr at 3.86 Å", "Pt": "6 Ga (2 at 2.59 and 4 at 2.60 Å) and 3 Sr (1 at 3.14 and 2 at 3.33 Å)", "Au": "6 Ga at 2.65 Å and 3 Sr (1 at 3.17 and 2 at 3.31 Å)", "Ga1": "2 Pt at 2.60 Å, 1 Au at 2.65 Å, 3 Ga (1 at 2.69 and 2 at 3.05 Å) and 5 Sr (2 at 3.33, 1 at 3.47 and 2 at 3.55 Å)", "Ga2": "1 Pt at 2.59 Å, 2 Au at 2.65 Å, 3 Ga (1 at 2.87 and 2 at 3.05 Å) and 5 Sr (2 at 3.28, 1 at 3.50 and 2 at 3.59 Å)"}, "lowest_mixture_of_other_formulas": [{"formula": "SrPtGa3", "space_group": "Cmcm", "share_of_atoms": 0.625, "formation_energy_eV_per_atom": -0.761, "structure_is_by_analogy": true}, {"formula": "SrAuGa", "space_group": "Imm2", "share_of_atoms": 0.375, "formation_energy_eV_per_atom": -0.726, "structure_is_from": "OQMD"}], "energy_above_that_mixture_meV_per_atom": 57}, "structure": {"cell": {"a": 7.247, "b": 4.263, "c": 11.407}, "sites": [["Sr", "2a", 0, 0, 0], ["Sr", "2b", 0.5, 0, 0.1163], ["Pt", "2a", 0, 0, 0.2753], ["Au", "2b", 0.5, 0, 0.838], ["Ga", "4c", 0.1856, 0, 0.7192], ["Ga", "4c", 0.3021, 0, 0.3961]], "relaxed_in": "r²SCAN", "before_relaxation": {"source": "a calculated one from the Open Quantum Materials Database", "space_group": "Amm2", "cell": {"a": 7.35, "b": 4.301, "c": 11.358}, "sites": [["Sr", "2a", 0, 0, 0], ["Sr", "2b", 0.5, 0, 0.116], ["Pt", "2a", 0, 0, 0.2765], ["Au", "2b", 0.5, 0, 0.8362], ["Ga", "4c", 0.186, 0, 0.7162], ["Ga", "4c", 0.3005, 0, 0.4]]}}, "notes_on_the_results": {"notes": ["No moments survive from a start with parallel spins."]}, "run_times": {"relaxation_and_ground_state": ["The learned potential PET-MAD, first guess at the structure, which DFT may not use (8 atoms): 10 s on 4 vCPUs (Intel Xeon).", "r²SCAN single point, 4 runs (8 atoms): from 12 s (48 k-points, spin-polarised) to 39 s (540 k-points) on 4 vCPUs (AMD EPYC), summing to 89 s.", "r²SCAN relaxation, 2 runs (8 atoms, 5 steps): 19 s (240 k-points) and 27 s (540 k-points) on 16 vCPUs (AMD EPYC).", "r²SCAN single point with band energies (8 atoms, 240 k-points, bands at 244 k-points): 21 s on 16 vCPUs (AMD EPYC).", "r²SCAN single point with density of states (8 atoms, 108 k-points, 864-point k-mesh for the density of states): 40 s on 4 vCPUs (AMD EPYC).", "r²SCAN+SOC single point with density of states (8 atoms, 108 k-points, 864-point k-mesh for the density of states): 41 s on 16 vCPUs (AMD EPYC).", "Together these used 38 vCPU-minutes."]}}